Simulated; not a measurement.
{"series": "The asymmetric 52.2° boundary (3 -4 0)/(2 -11 10) (Σ75) in cubic conductors", "what_changes": "the conductor", "about": "These values are gathered from the members' own records, and the series may have further members that aren't given here. A pair of members is compared in the methods that have both. The methods disagree on it if two put it in opposite orders, each by more than any stated margin, and it's otherwise too close to tell if one is within that margin. Signs are counted likewise. A percentage is null where the mean size is within the margin. Agreement between methods doesn't show that they're right.", "quantities": [{"quantity": "the specific resistance at 300 K, in fΩ m²", "methods_and_checks": [{"for": ["Cu (fcc)", "Ag (fcc)", "Al (fcc)", "Au (fcc)", "Ir (fcc)", "Mo (bcc)", "Nb (bcc)", "Rh (fcc)", "Ta (bcc)", "W (bcc)"], "about": "Plane-wave DFT, of one flat boundary in a small repeat, which r²SCAN relaxed from learned potentials' proposals. A resistance is from the Landauer transmission, and leaves out the perfect crystals' ballistic one. This method missed its lab check. As a share of what measured polycrystals show for each boundary crossed, which is itself uncertain by up to twofold, the median resistance of three to five clean general boundaries was about 110% in Al, 30% in Cu and 30% in Ni. Against less certain measurements it was about 110% in Ag, 50% in Au and 90% in Mo. In Zn the search gave too few boundaries to compare. Earlier studies by this method missed too, as real boundaries in bulk metals resisted more than the calculated ones. These energies haven't been compared with measurements."}, {"for": ["Al3Sc (L12)", "CoSi2 (fluorite)", "IrAl (CsCl type)", "NiAl (CsCl type)", "OsAl (CsCl type)", "RhAl (CsCl type)", "RuAl (CsCl type)"], "about": "Plane-wave DFT, of one flat boundary in a small repeat, which r²SCAN relaxed from learned potentials' proposals. A resistance is from the Landauer transmission, and leaves out the perfect crystals' ballistic one. We found no usable measurement of the resistance of a boundary or fault in such a compound. On elemental metals' clean boundaries this method missed its lab check, as in earlier studies, since real polycrystals resisted up to several times as much. These energies haven't been compared with measurements."}, {"for": ["CoAl (CsCl type)"], "about": "A resistance is from the Landauer transmission, and leaves out the perfect crystals' ballistic one. We found no usable measurement of the resistance of a boundary or fault in such a compound. On elemental metals' clean boundaries this method missed its lab check, as in earlier studies, since real polycrystals resisted up to several times as much. These energies haven't been compared with measurements."}], "members": [{"member": "Cu (fcc)", "note": "Atoms in the middle between the two boundaries lie up to 0.2 Å from the crystal's sites, so the junction is strained where it meets the perfect crystals, and a longer cell may give other values. In r²SCAN another form, within 0.01 J/m² of this one, resists 14% less. In PBEsol: a crystal's potential in the slab strays from its bulk's by over 0.15 eV somewhere, so the slab may be too short.", "r²SCAN": 0.196, "PBEsol": 0.195, "LAK": 0.202}, {"member": "Ag (fcc)", "note": "Atoms in the middle between the two boundaries lie up to 0.2 Å from the crystal's sites, so the junction is strained where it meets the perfect crystals, and a longer cell may give other values. In r²SCAN, PBEsol and LAK: a crystal's potential in the slab strays from its bulk's by over 0.15 eV somewhere, so the slab may be too short.", "r²SCAN": 0.188, "PBEsol": 0.206, "LAK": 0.181}, {"member": "Al (fcc)", "r²SCAN": 0.428, "PBEsol": 0.381, "LAK": 0.438}, {"member": "Al3Sc (L12)", "r²SCAN": 1.95, "PBEsol": 1.92, "LAK": 1.98}, {"member": "Au (fcc)", "note": "In PBEsol and PBEsol+SOC: a crystal's potential in the slab strays from its bulk's by over 0.15 eV somewhere, so the slab may be too short.", "r²SCAN": 0.245, "PBEsol": 0.269, "LAK": 0.226, "PBEsol+SOC": 0.301}, {"member": "CoAl (CsCl type)"}, {"member": "CoSi2 (fluorite)", "note": "In r²SCAN another form, within 0.02 J/m² of this one, resists 14% less. In r²SCAN, PBEsol and LAK: a crystal's potential in the slab strays from its bulk's by over 0.15 eV somewhere, so the slab may be too short.", "r²SCAN": 2.31, "PBEsol": 2.19, "LAK": 2.44}, {"member": "Ir (fcc)", "r²SCAN": 0.587, "PBEsol": 0.572, "LAK": 0.616, "PBEsol+SOC": 0.612}, {"member": "IrAl (CsCl type)", "note": "In r²SCAN another form, within 0.01 J/m² of this one, resists 8% less. In r²SCAN, PBEsol, LAK and PBEsol+SOC: a crystal's potential in the slab strays from its bulk's by over 0.15 eV somewhere, so the slab may be too short.", "r²SCAN": 9.71, "PBEsol": 8.8, "LAK": 11.7, "PBEsol+SOC": 9.67}, {"member": "Mo (bcc)", "r²SCAN": 0.945, "PBEsol": 0.906, "LAK": 0.999}, {"member": "Nb (bcc)", "note": "Atoms in the middle between the two boundaries lie up to 0.2 Å from the crystal's sites, so the junction is strained where it meets the perfect crystals, and a longer cell may give other values.", "r²SCAN": 0.662, "PBEsol": 0.639, "LAK": 0.687}, {"member": "NiAl (CsCl type)", "note": "Atoms in the middle between the two boundaries lie up to 0.2 Å from the crystal's sites, so the junction is strained where it meets the perfect crystals, and a longer cell may give other values. In r²SCAN another form, within 0.02 J/m² of this one, resists 8% less. In r²SCAN, PBEsol and LAK: a crystal's potential in the slab strays from its bulk's by over 0.15 eV somewhere, so the slab may be too short.", "r²SCAN": 0.72, "PBEsol": 0.686, "LAK": 0.775}, {"member": "OsAl (CsCl type)", "note": "In PBEsol and PBEsol+SOC: a crystal's potential in the slab strays from its bulk's by over 0.15 eV somewhere, so the slab may be too short.", "r²SCAN": 1.32, "PBEsol": 1.24, "LAK": 1.4, "PBEsol+SOC": 1.33}, {"member": "Rh (fcc)", "r²SCAN": 0.414, "PBEsol": 0.423, "LAK": 0.403}, {"member": "RhAl (CsCl type)", "r²SCAN": 5.48, "PBEsol": 5.24, "LAK": 5.91}, {"member": "RuAl (CsCl type)", "r²SCAN": 1.34, "PBEsol": 1.28, "LAK": 1.41}, {"member": "Ta (bcc)", "note": "Atoms in the middle between the two boundaries lie up to 0.2 Å from the crystal's sites, so the junction is strained where it meets the perfect crystals, and a longer cell may give other values. In LAK: a crystal's potential in the slab strays from its bulk's by over 0.15 eV somewhere, so the slab may be too short.", "r²SCAN": 0.797, "PBEsol": 0.747, "LAK": 0.874, "PBEsol+SOC": 0.759}, {"member": "W (bcc)", "r²SCAN": 1.63, "PBEsol": 1.47, "LAK": 2.0, "PBEsol+SOC": 1.7}]}, {"quantity": "the energy, in J/m²", "methods_and_checks": [{"for": ["Cu (fcc)", "Ag (fcc)", "Al (fcc)", "Au (fcc)", "Ir (fcc)", "Mo (bcc)", "Nb (bcc)", "Rh (fcc)", "Ta (bcc)", "W (bcc)"], "about": "Plane-wave DFT, of one flat boundary in a small repeat, which r²SCAN relaxed from learned potentials' proposals. A resistance is from the Landauer transmission, and leaves out the perfect crystals' ballistic one. This method missed its lab check. As a share of what measured polycrystals show for each boundary crossed, which is itself uncertain by up to twofold, the median resistance of three to five clean general boundaries was about 110% in Al, 30% in Cu and 30% in Ni. Against less certain measurements it was about 110% in Ag, 50% in Au and 90% in Mo. In Zn the search gave too few boundaries to compare. Earlier studies by this method missed too, as real boundaries in bulk metals resisted more than the calculated ones. These energies haven't been compared with measurements."}, {"for": ["Al3Sc (L12)", "CoSi2 (fluorite)", "IrAl (CsCl type)", "NiAl (CsCl type)", "OsAl (CsCl type)", "RhAl (CsCl type)", "RuAl (CsCl type)"], "about": "Plane-wave DFT, of one flat boundary in a small repeat, which r²SCAN relaxed from learned potentials' proposals. A resistance is from the Landauer transmission, and leaves out the perfect crystals' ballistic one. We found no usable measurement of the resistance of a boundary or fault in such a compound. On elemental metals' clean boundaries this method missed its lab check, as in earlier studies, since real polycrystals resisted up to several times as much. These energies haven't been compared with measurements."}, {"for": ["CoAl (CsCl type)"], "about": "A resistance is from the Landauer transmission, and leaves out the perfect crystals' ballistic one. We found no usable measurement of the resistance of a boundary or fault in such a compound. On elemental metals' clean boundaries this method missed its lab check, as in earlier studies, since real polycrystals resisted up to several times as much. These energies haven't been compared with measurements."}], "members": [{"member": "Cu (fcc)", "note": "Atoms in the middle between the two boundaries lie up to 0.2 Å from the crystal's sites, so the junction is strained where it meets the perfect crystals, and a longer cell may give other values. In r²SCAN another form, within 0.01 J/m² of this one, resists 14% less. In PBEsol: a crystal's potential in the slab strays from its bulk's by over 0.15 eV somewhere, so the slab may be too short.", "r²SCAN": 0.93, "PBEsol": 0.97, "RPBE": 0.76}, {"member": "Ag (fcc)", "note": "Atoms in the middle between the two boundaries lie up to 0.2 Å from the crystal's sites, so the junction is strained where it meets the perfect crystals, and a longer cell may give other values. In r²SCAN, PBEsol and LAK: a crystal's potential in the slab strays from its bulk's by over 0.15 eV somewhere, so the slab may be too short.", "r²SCAN": 0.52, "PBEsol": 0.63, "RPBE": 0.42}, {"member": "Al (fcc)", "r²SCAN": 0.65, "PBEsol": 0.54, "RPBE": 0.48}, {"member": "Al3Sc (L12)", "r²SCAN": 1.17, "PBEsol": 1.14, "RPBE": 0.97}, {"member": "Au (fcc)", "note": "In PBEsol and PBEsol+SOC: a crystal's potential in the slab strays from its bulk's by over 0.15 eV somewhere, so the slab may be too short.", "r²SCAN": 0.38, "PBEsol": 0.52, "RPBE": 0.32}, {"member": "CoAl (CsCl type)"}, {"member": "CoSi2 (fluorite)", "note": "In r²SCAN another form, within 0.02 J/m² of this one, resists 14% less. In r²SCAN, PBEsol and LAK: a crystal's potential in the slab strays from its bulk's by over 0.15 eV somewhere, so the slab may be too short.", "r²SCAN": 1.4, "PBEsol": 1.29, "RPBE": 1.13}, {"member": "Ir (fcc)", "r²SCAN": 1.83, "PBEsol": 1.99, "RPBE": 1.67}, {"member": "IrAl (CsCl type)", "note": "In r²SCAN another form, within 0.01 J/m² of this one, resists 8% less. In r²SCAN, PBEsol, LAK and PBEsol+SOC: a crystal's potential in the slab strays from its bulk's by over 0.15 eV somewhere, so the slab may be too short.", "r²SCAN": 1.59, "PBEsol": 1.54, "RPBE": 1.34}, {"member": "Mo (bcc)", "r²SCAN": 2.03, "PBEsol": 1.98, "RPBE": 1.82}, {"member": "Nb (bcc)", "note": "Atoms in the middle between the two boundaries lie up to 0.2 Å from the crystal's sites, so the junction is strained where it meets the perfect crystals, and a longer cell may give other values.", "r²SCAN": 1.0, "PBEsol": 1.08, "RPBE": 0.98}, {"member": "NiAl (CsCl type)", "note": "Atoms in the middle between the two boundaries lie up to 0.2 Å from the crystal's sites, so the junction is strained where it meets the perfect crystals, and a longer cell may give other values. In r²SCAN another form, within 0.02 J/m² of this one, resists 8% less. In r²SCAN, PBEsol and LAK: a crystal's potential in the slab strays from its bulk's by over 0.15 eV somewhere, so the slab may be too short.", "r²SCAN": 1.31, "PBEsol": 1.22, "RPBE": 1.08}, {"member": "OsAl (CsCl type)", "note": "In PBEsol and PBEsol+SOC: a crystal's potential in the slab strays from its bulk's by over 0.15 eV somewhere, so the slab may be too short.", "r²SCAN": 1.62, "PBEsol": 1.6, "RPBE": 1.42}, {"member": "Rh (fcc)", "r²SCAN": 1.53, "PBEsol": 1.69, "RPBE": 1.38}, {"member": "RhAl (CsCl type)", "r²SCAN": 1.72, "PBEsol": 1.66, "RPBE": 1.45}, {"member": "RuAl (CsCl type)", "r²SCAN": 1.7, "PBEsol": 1.67, "RPBE": 1.5}, {"member": "Ta (bcc)", "note": "Atoms in the middle between the two boundaries lie up to 0.2 Å from the crystal's sites, so the junction is strained where it meets the perfect crystals, and a longer cell may give other values. In LAK: a crystal's potential in the slab strays from its bulk's by over 0.15 eV somewhere, so the slab may be too short.", "r²SCAN": 1.29, "PBEsol": 1.33, "RPBE": 1.2}, {"member": "W (bcc)", "r²SCAN": 2.65, "PBEsol": 2.52, "RPBE": 2.36}]}]}